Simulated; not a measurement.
{"formula": "CaAg2Al3", "space_group": "P6/mmm", "property": "optical response and colour of a metal", "method": {"name": "r²SCAN", "program": "dft", "known_error": "In our tests on 21 metals, its reflectance near 633 nm missed the measured one by 4 percentage points in the median, but by 19 to 28 in copper, TiN and AuAl₂, and in an earlier test by 38 in VN."}, "notes": ["The spectrum is that of independent particles, without local fields or spin–orbit coupling. The free electrons' damping isn't calculated, but taken as 0.1 eV. The transitions between bands are smeared by 0.1 eV, and their lifetimes, which would smooth peaks and dips, are left out.", "A reflectance is a flat surface's at normal incidence, and the colour is that of its mirror reflection in daylight. They and ε are means over polarisations. The film is free-standing and has that mean ε, and the sunlight is AM1.5G. The sphere is far smaller than the wavelength, and a value for a range is a mean over photon energy. The dip is the lowest clear local minimum from 390 to 750 nm, and its place is only rough.", "r²SCAN puts the filled d bands of Ag too high, so any transitions from them begin too low, in a true metal by some tenths of an eV.", "The lowest plasmon is taken as the first energy at which ε₁ rises through zero with an ε₂ under 2, or under 5 if that zero is sharp. The strongest peak of energy loss can lie far higher. Over 8 eV ε₁ often grazes zero, so the plasmon can be many eV wide, and another zero could have counted. Its energy hasn't been tested against measurement."], "values": {"unscreened_plasma_energy_of_free_electrons_eV": 5.46, "polarisation_of_plasmon_and_onset": "none, as they are those of the mean ε", "lowest_plasmon_eV": 12.15, "interband_onset_eV": null, "reflectance_percent": {"450 nm": 57, "550 nm": 58, "633 nm": 64, "650 nm": 65}, "permittivity_at_633_nm": {"ε1": -9.4, "ε2": 20}, "dip_in_reflectance": {"wavelength_nm": 470, "reflectance_percent": 57}, "interband_ε2": {"0.5 eV": 40, "0.75 eV": 15, "1 eV": 16, "1.25 eV": 27, "1.5 eV": 35, "2 eV": 18, "3 eV": 15, "5 eV": 4.6}, "plasmonic_quality_−ε1/ε2_at_633_nm": 0.48, "colour_CIELAB": {"L*": 81, "a*": 2, "b*": 2, "C*": 3}, "sunlight_absorbed_by_an_opaque_piece_percent": 37, "daylight_through_a_10_nm_film_percent": 24, "width_of_hyperbolic_range_eV": 0.0, "absorption_of_a_small_sphere_in_water_um2_per_um3": {"400 to 700 nm": 15, "700 to 1350 nm": 4.9}, "mean_interband_ε2_from_800_to_2500_nm": 24}, "structure": {"cell": {"a": 5.505, "c": 4.387}, "sites": [["Ca", "1a", 0, 0, 0], ["Ag", "2c", "1/3", "2/3", 0], ["Al", "3g", 0.5, 0, 0.5]], "relaxed_in": "r²SCAN", "starting_structure": "a calculated one from the Alexandria database"}, "ground_state": {"method": "r²SCAN", "program": "dft", "energy_above_hull_meV_per_atom": 0, "magnetic_order": "none"}, "notes_on_the_results": {"notes": ["The free electrons' plasma energy is 5.46 eV (5.4 across c and 5.5 along c). The mean ε₁ first rises through zero at 1.07 eV, but with an ε₂ of 21 that is too damped to count as a plasmon. The lowest zero that is sharp, or has little loss, is the plasmon at 12.15 eV.", "Up to 8 eV, the mean ε₂ of the transitions between bands has a local peak of 35 at 1.5 eV. It is already over 1 at 0.3 eV, the lowest energy that is looked at, so no onset is given. A clear window, in which it stays under 1 just above the plasmon, is looked for only where the plasmon lies under 5 eV.", "At 633 nm, by axis, ε is −12 + 21i across c and −3.3 + 17i along c. Depending on the polarisation, it reflects 68% across c and 55% along c, a contrast of 12 points by the unrounded values.", "The absorption of a small sphere of it in water has no strong, clear peak between 0.5 and 5 eV, but rises to 114 μm² per μm³ by 5 eV. The sphere's plasmon needs ε₁ near −3.5 and a small ε₂.", "From 2.08 eV to 2.36 eV, ε₁ is negative for one polarisation and positive for another, and that is the widest of several such stretches. But to count as hyperbolic it has to be larger in size than ε₂ in both, and no such range is 0.05 eV wide. Within that stretch it comes nearest at 2.24 eV, where ε is −8.1 + 16i across c and 3.9 + 20i along c."]}, "run_times": {"this_property": ["r²SCAN single point with independent-particle optics (6 atoms, 640 k-points, 39 empty bands, k·p interpolation between the k-points): 9.8 min on 4 vCPUs (AMD EPYC)."]}}